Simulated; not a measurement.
{"formula": "Ag2P3O9", "space_group": "P6_3/mcm", "property": "phonon spectrum", "method": {"name": "harmonic phonons by finite displacements in r²SCAN", "program": "Our DFT code for the forces and phonopy 4.13 for the interpolation, with our own scripts for the force constants and sums", "known_error": "In our tests of r²SCAN, 11 of 136 crystals with a measured structure had an imaginary mode, and in 7 crystals whose lowest mode was at 20i to 73i cm⁻¹, VASP's lay within 9 cm⁻¹ of it."}, "notes": ["The force constants are from frozen waves at 4 distinct wavevectors, on a superlattice that is at least 13 Å across. The softest waves were calculated again with more k-points.", "The electrons are smeared by 0.15 eV, which weakens any anomaly that comes from the Fermi surface.", "The zone's boundary is listed only where a wave doubles the cell.", "The k-points can move a metal's low modes far: in our tests a denser mesh raised one by half in one metal, and made a large imaginary one real in another.", "The spectrum is that of this magnetic state, and weak moments that the real metal lacks could hide an instability.", "A negative frequency is an imaginary one.", "The remaining notes are on the crystal's structure and ground state.", "Without a U, r²SCAN can turn an insulating oxide or halide with moments into a metal.", "r²SCAN can give a metal moments that are too large, or that the real one lacks, and can choose the wrong order."], "caution": "Some of these results are doubtful; see the notes after them.", "structure": {"cell": {"a": 6.63, "c": 9.698}, "sites": [["Ag", "4d", "1/3", "2/3", 0], ["P", "6g", 0.2579, 0, 0.25], ["O", "6g", 0.7821, 0, 0.25], ["O", "12k", 0.3732, 0, 0.1174]], "relaxed_in": "r²SCAN", "starting_structure": "a calculated one from the Alexandria database"}, "values": {"has_imaginary_modes": true, "most_imaginary_frequency_cm-1": -67, "most_imaginary_at": "L", "highest_frequency_cm-1": 1178, "optical_frequencies_at_gamma_cm-1": [-66, -66, -23, -23, -3, -3, 60, 81, 95, 95, 105, 105, 105, 114, 115, 122, 123, 124, 124, 125, 133, 133, 140, 140, 161, 161, 167, 301, 301, 304, 304, 326, 334, 335, 335, 335, 345, 360, 360, 366, 366, 375, 375, 455, 455, 456, 456, 469, 469, 470, 470, 481, 485, 503, 521, 608, 609, 623, 629, 754, 754, 755, 755, 935, 935, 978, 978, 992, 992, 1058, 1058, 1063, 1063, 1107, 1107, 1125, 1128, 1128, 1128, 1136, 1163], "frequencies_at_zone_boundary_cm-1": {"L": [-67, -67, 20, 20, 46, 46, 63, 63, 67, 67, 80, 80, 96, 96, 97, 97, 108, 108, 119, 119, 126, 126, 134, 134, 144, 144, 153, 153, 172, 172, 277, 277, 298, 298, 312, 312, 333, 333, 357, 357, 367, 367, 380, 380, 385, 385, 452, 452, 456, 456, 472, 472, 474, 474, 485, 485, 513, 513, 607, 607, 632, 632, 753, 753, 757, 757, 935, 935, 982, 982, 987, 987, 1060, 1060, 1066, 1066, 1122, 1122, 1137, 1137, 1142, 1142, 1145, 1145], "M": [-56, -21, 24, 38, 48, 52, 58, 64, 68, 69, 70, 78, 91, 95, 100, 103, 104, 107, 116, 116, 124, 131, 134, 137, 145, 146, 148, 150, 153, 161, 281, 283, 292, 295, 300, 327, 329, 338, 359, 360, 363, 368, 378, 380, 382, 386, 448, 453, 457, 458, 468, 474, 475, 475, 484, 485, 506, 519, 607, 608, 632, 633, 752, 755, 756, 759, 935, 935, 977, 986, 993, 1002, 1060, 1062, 1063, 1069, 1089, 1097, 1124, 1125, 1131, 1141, 1164, 1170], "A": [-42, -42, -42, -42, 57, 57, 57, 57, 67, 67, 74, 74, 100, 100, 100, 100, 114, 114, 120, 120, 120, 120, 126, 126, 148, 148, 150, 150, 150, 150, 302, 302, 302, 302, 331, 331, 339, 339, 347, 347, 347, 347, 373, 373, 373, 373, 456, 456, 456, 456, 470, 470, 470, 470, 483, 483, 512, 512, 609, 609, 626, 626, 755, 755, 755, 755, 935, 935, 982, 982, 982, 982, 1059, 1059, 1059, 1059, 1128, 1128, 1128, 1128, 1128, 1128, 1151, 1151]}, "dispersion_cm-1": {"(ζ, 0, 0)": {"ζ = 0": [-66, -66, -23, -23, -3, -3, 0, 0, 0, 60, 81, 95, 95, 105, 105, 105, 114, 115, 122, 123, 124, 124, 125, 133, 133, 140, 140, 161, 161, 167, 301, 301, 304, 304, 326, 334, 335, 335, 335, 345, 360, 360, 366, 366, 375, 375, 455, 455, 456, 456, 469, 469, 470, 470, 481, 485, 503, 521, 608, 609, 623, 629, 754, 754, 755, 755, 935, 935, 978, 978, 992, 992, 1058, 1058, 1063, 1063, 1107, 1107, 1125, 1128, 1128, 1128, 1136, 1163], "ζ = 1/8*": [-69, -64, -18, 7, 17, 29, 35, 41, 46, 60, 79, 85, 93, 99, 104, 108, 109, 111, 112, 120, 122, 124, 133, 135, 139, 143, 144, 157, 161, 165, 297, 299, 302, 304, 326, 326, 335, 335, 340, 344, 359, 360, 368, 370, 378, 381, 454, 455, 457, 457, 469, 471, 471, 473, 480, 483, 503, 520, 608, 609, 624, 629, 755, 755, 755, 755, 935, 935, 978, 980, 991, 994, 1058, 1060, 1063, 1063, 1101, 1104, 1125, 1128, 1134, 1135, 1137, 1162], "ζ = 1/4*": [-62, -51, 28, 31, 31, 51, 55, 56, 68, 69, 74, 75, 84, 96, 97, 98, 106, 111, 112, 119, 123, 125, 130, 137, 139, 143, 150, 150, 158, 170, 290, 293, 297, 303, 318, 323, 327, 336, 348, 351, 357, 364, 370, 377, 380, 388, 452, 454, 458, 458, 471, 472, 476, 476, 479, 479, 504, 519, 607, 608, 627, 630, 754, 755, 756, 757, 935, 935, 977, 985, 990, 998, 1060, 1061, 1064, 1064, 1093, 1100, 1125, 1126, 1133, 1142, 1151, 1161], "ζ = 1/2": [-56, -21, 24, 38, 48, 52, 58, 64, 68, 69, 70, 78, 91, 95, 100, 103, 104, 107, 116, 116, 124, 131, 134, 137, 145, 146, 148, 150, 153, 161, 281, 283, 292, 295, 300, 327, 329, 338, 359, 360, 363, 368, 378, 380, 382, 386, 448, 453, 457, 458, 468, 474, 475, 475, 484, 485, 506, 519, 607, 608, 632, 633, 752, 755, 756, 759, 935, 935, 977, 986, 993, 1002, 1060, 1062, 1063, 1069, 1089, 1097, 1124, 1125, 1131, 1141, 1164, 1170]}, "(ζ, ζ, 0)": {"ζ = 0": [-66, -66, -23, -23, -3, -3, 0, 0, 0, 60, 81, 95, 95, 105, 105, 105, 114, 115, 122, 123, 124, 124, 125, 133, 133, 140, 140, 161, 161, 167, 301, 301, 304, 304, 326, 334, 335, 335, 335, 345, 360, 360, 366, 366, 375, 375, 455, 455, 456, 456, 469, 469, 470, 470, 481, 485, 503, 521, 608, 609, 623, 629, 754, 754, 755, 755, 935, 935, 978, 978, 992, 992, 1058, 1058, 1063, 1063, 1107, 1107, 1125, 1128, 1128, 1128, 1136, 1163], "ζ = 1/3*": [-114, -6, 46, 58, 58, 59, 65, 65, 69, 69, 74, 77, 77, 85, 85, 85, 106, 106, 121, 122, 122, 132, 132, 138, 151, 151, 156, 156, 158, 189, 266, 286, 286, 291, 291, 329, 340, 347, 350, 350, 370, 370, 380, 380, 386, 386, 449, 449, 457, 457, 466, 474, 481, 481, 481, 481, 508, 521, 606, 607, 632, 636, 753, 753, 757, 757, 930, 940, 980, 980, 1000, 1000, 1061, 1061, 1067, 1067, 1082, 1111, 1111, 1117, 1139, 1153, 1153, 1178], "ζ = 1/2": [-56, -21, 24, 38, 48, 52, 58, 64, 68, 69, 70, 78, 91, 95, 100, 103, 104, 107, 116, 116, 124, 131, 134, 137, 145, 146, 148, 150, 153, 161, 281, 283, 292, 295, 300, 327, 329, 338, 359, 360, 363, 368, 378, 380, 382, 386, 448, 453, 457, 458, 468, 474, 475, 475, 484, 485, 506, 519, 607, 608, 632, 633, 752, 755, 756, 759, 935, 935, 977, 986, 993, 1002, 1060, 1062, 1063, 1069, 1089, 1097, 1124, 1125, 1131, 1141, 1164, 1170]}, "(0, 0, ζ)": {"ζ = 0": [-66, -66, -23, -23, -3, -3, 0, 0, 0, 60, 81, 95, 95, 105, 105, 105, 114, 115, 122, 123, 124, 124, 125, 133, 133, 140, 140, 161, 161, 167, 301, 301, 304, 304, 326, 334, 335, 335, 335, 345, 360, 360, 366, 366, 375, 375, 455, 455, 456, 456, 469, 469, 470, 470, 481, 485, 503, 521, 608, 609, 623, 629, 754, 754, 755, 755, 935, 935, 978, 978, 992, 992, 1058, 1058, 1063, 1063, 1107, 1107, 1125, 1128, 1128, 1128, 1136, 1163], "ζ = 1/4*": [-55, -55, -32, -32, 27, 27, 40, 46, 46, 62, 75, 96, 96, 99, 104, 104, 108, 117, 121, 121, 124, 127, 132, 132, 132, 137, 137, 160, 160, 162, 301, 301, 303, 303, 327, 334, 335, 339, 339, 343, 355, 355, 370, 370, 375, 375, 456, 456, 456, 456, 469, 469, 470, 470, 482, 485, 506, 518, 608, 609, 624, 628, 754, 754, 755, 755, 935, 935, 979, 979, 988, 988, 1058, 1058, 1061, 1061, 1116, 1116, 1124, 1130, 1130, 1134, 1137, 1160], "ζ = 1/2": [-42, -42, -42, -42, 57, 57, 57, 57, 67, 67, 74, 74, 100, 100, 100, 100, 114, 114, 120, 120, 120, 120, 126, 126, 148, 148, 150, 150, 150, 150, 302, 302, 302, 302, 331, 331, 339, 339, 347, 347, 347, 347, 373, 373, 373, 373, 456, 456, 456, 456, 470, 470, 470, 470, 483, 483, 512, 512, 609, 609, 626, 626, 755, 755, 755, 755, 935, 935, 982, 982, 982, 982, 1059, 1059, 1059, 1059, 1128, 1128, 1128, 1128, 1128, 1128, 1151, 1151]}}, "density_of_states": {"bin_width_cm-1": 100, "percent_of_modes": [16, 17, 4, 15, 12, 2, 5, 5, 0, 7, 5, 9], "percent_imaginary": 2.6}, "mean_frequency_cm-1": null, "zero_point_energy_meV_per_atom": null, "vibrational_entropy_J_per_K_mol_atoms": null, "isochoric_heat_capacity_J_per_K_mol_atoms": null}, "ground_state": {"method": "r²SCAN", "program": "our DFT code", "energy_above_hull_meV_per_atom": 3, "magnetic_order": "ferromagnetic", "kind_of_order_is_decided_in_this_method": false}, "notes_on_the_results": {"notes": ["There are imaginary modes at 4 of the 4 wavevectors that were calculated. The lowest calculated mode is 67i cm⁻¹ at L. It has 73% of its kinetic energy on O and 24% on P. O moves furthest. So in r²SCAN the crystal would distort at 0 K, but that functional can invent such a mode in a magnetic metal. In our test it gave a stable ferromagnet (hcp Co) a mode of about 250i cm⁻¹ in two codes, where PBEsol has a real one at 266 cm⁻¹. The interpolation between the waves goes down to 114i cm⁻¹, which may be its own error.", "The sums over the modes don't count as values, since they need every mode to be real. With every imaginary mode, which is 2.6% of all, taken as a real one of the same size, the sums over the zone give a mean frequency of 460 cm⁻¹, a zero-point energy of 85.6 meV per atom, and at 298 K an entropy of 21.6 and a heat capacity of 16.8 J/(K·mol of atoms). The lowest gap in the spectrum runs from 189 to 266 cm⁻¹.", "It's calculated as a metal, without LO–TO splitting, so if the real crystal has a gap, the top of each band of modes may be too low.", "The forces are those of its calculated ferromagnetic order at 0 K.", "The dispersion's lines are in the reciprocal axes of the conventional cell, and run from Γ up to the wave that doubles the primitive cell. A point with * is interpolated, which is least sure for the lowest branches, and can make a real mode imaginary. A mode with * that lies below the lowest calculated one may be the interpolation's own error. Here the interpolation may well make the lowest modes too soft.", "The remaining notes are on the crystal's structure and ground state.", "The magnetic order is undecided, since the lowest states are too close to rank with confidence.", "The Ag ions lie on a symmetry axis and, by a rough count from the net moment, may have their d level partly filled, and no run started from a Jahn–Teller distortion that alternates from ion to ion. So r²SCAN could have missed a gap that needs such a distortion, or an order of the orbitals or charges."]}, "run_times": {"this_property": ["Our DFT code, r²SCAN single point, 52 runs (spin-polarised): from 32 s to 11 min (both of those: 28 atoms, 800 k-points) on 16 vCPUs, summing to 4.8 h.", "Our DFT code, r²SCAN single point, 25 runs (56 atoms, 400 k-points, spin-polarised): 7.2 to 20 min each on 32 vCPUs (Intel Xeon), summing to 4.5 h.", "phonopy, phonon spectrum and thermal properties from given force constants (28 atoms): 3 s on 4 vCPUs (AMD EPYC).", "phonopy, phonon density of states from given force constants (28 atoms): 2 s on 4 vCPUs (AMD EPYC).", "phonopy, phonon dispersion from given force constants (28 atoms): 2 s on 4 vCPUs (AMD EPYC).", "Together these used 221 vCPU-hours."]}}